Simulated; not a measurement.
{"formula": "CaTaNbO6", "space_group": "P-31c", "property": "band gap", "method": {"name": "HSE06, without phonons or spin–orbit coupling, but for the values that name the coupling", "program": "dft"}, "notes": ["HSE06's band edges were sought on its k-mesh, at points where the ground state's bands lie at or near their edges, and where its own levels pointed to a narrower gap. So a place that symmetry doesn't fix is usually taken from those bands, and is only rough.", "The change that spin–orbit coupling makes to the gap is from HSE06 made self-consistent with it.", "Coordinates of k are in the reciprocal axes of the conventional cell."], "structure": {"cell": {"a": 5.276, "c": 9.912}, "sites": [["Ca", "2b", 0, 0, 0], ["Ta", "2c", "1/3", "2/3", 0.25], ["Nb", "2d", "2/3", "1/3", 0.25], ["O", "12i", 0.0004, 0.3699, 0.1415]], "relaxed_in": "r²SCAN", "starting_structure": "a calculated one from the Alexandria database"}, "values": {"band_gap_eV": 5.4, "gap_type": "indirect, but nearly direct", "valence_top_at": "near k = (0.38, 0, 0)", "conduction_bottom_at": "M", "least_direct_gap_eV": 5.41, "least_direct_gap_at": "M", "band_gap_with_spin_orbit_eV": 5.39, "least_direct_gap_with_spin_orbit_eV": 5.41}, "ground_state": {"method": "r²SCAN", "program": "dft", "energy_above_hull_meV_per_atom": 47, "band_gap_eV": 4.31, "band_gap_with_spin_orbit_eV": 4.31, "magnetic_order": "none"}, "notes_on_the_results": {"notes": ["At their nearest, the two edges' k-points lie 0.17 Å⁻¹ apart."], "on_the_method": {"known_error": "In our tests on 35 oxides of early transition metals to which it gave over 4 eV, HSE06's gap was always wider than the measured one, mostly an edge of absorption, by 1.0 eV on average."}}, "run_times": {"this_property": ["HSE06 single point with band energies (18 atoms, 32 k-points, bands at 1 k-point): 22 s on 16 vCPUs (AMD EPYC).", "HSE06+SOC single point with band energies (18 atoms, 32 k-points, bands at 1 k-point): 1.8 min on 32 vCPUs (AMD EPYC).", "Together these used 65 vCPU-minutes."]}}